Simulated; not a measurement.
{"formula": "Sc3Ru", "space_group": "Cmcm", "property": "Bader charges", "method": {"name": "r²SCAN, with Bader's analysis of the density", "program": "our DFT code", "known_error": "In our tests on over 100 crystals, our DFT code's and VASP's mean charges of an element differed by 0.01 e in the median, and by about 0.3 e at most, in perchlorates, where our DFT code's match a calculation with all the electrons."}, "notes": ["Sites are numbered by element in the order of the structure's list, and are given only where an element's atoms differ by 0.05 e or more.", "A Bader charge is not an oxidation state: in a salt it's usually smaller, and in an alloy it also counts how the atoms share the space.", "Our own script averages the atoms' charges, and gives any maximum of the density on a bond between two like atoms of a non-metal or metalloid to those atoms.", "Electrons between the atoms, as in an electride, count as an atom's unless the density has a maximum there."], "caution": "The crystal's structure or ground state is in some doubt; see the notes after the results.", "values": {"mean_charges_e": {"Sc": 1.06, "Ru": -3.19}, "charges_of_unlike_sites_e": {"Sc1": 1.14, "Sc2": 1.03}, "mean_basin_volumes_Å3": {"Sc": 15.8, "Ru": 36.7}}, "structure": {"cell": {"a": 3.658, "b": 10.912, "c": 8.433}, "sites": [["Sc", "4c", 0, 0.0693, 0.25], ["Sc", "8f", 0, 0.3593, 0.0652], ["Ru", "4c", 0, 0.7404, 0.25]], "relaxed_in": "r²SCAN", "starting_structure": "a calculated one from the Open Quantum Materials Database"}, "ground_state": {"method": "r²SCAN", "program": "our DFT code", "energy_above_hull_meV_per_atom": 26, "magnetic_order": "none"}, "notes_on_the_results": {"notes": ["The remaining notes are on the crystal's structure and ground state.", "Another structure of this formula, one built by analogy with a form of Lu₃Ru, in space group Pnma, lies 14 meV per atom below the crystal."]}, "run_times": {"this_property": ["Our DFT code, r²SCAN single point with Bader charges (8 atoms, 600 k-points): 31 s on 4 vCPUs (AMD EPYC)."]}}